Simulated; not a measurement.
{"formula": "Nb2CuGa", "space_group": "P4/mmm", "property": "optical response and colour of a metal", "method": {"name": "r²SCAN", "program": "dft", "known_error": "In our tests on 21 metals, its reflectance near 633 nm missed the measured one by 4 percentage points in the median, but by 19 to 28 in copper, TiN and AuAl₂, and in an earlier test by 38 in VN."}, "notes": ["The spectrum is that of independent particles, without local fields or spin–orbit coupling. The free electrons' damping isn't calculated, but taken as 0.1 eV. The transitions between bands are smeared by 0.1 eV, and their lifetimes, which would smooth peaks and dips, are left out.", "A reflectance is a flat surface's at normal incidence, and the colour is that of its mirror reflection in daylight. They and ε are means over polarisations. The film is free-standing and has that mean ε, and the sunlight is AM1.5G. The sphere is far smaller than the wavelength, and a value for a range is a mean over photon energy.", "r²SCAN puts the filled d bands of Cu too high, so any transitions from them begin too low, in a true metal by some tenths of an eV.", "The lowest plasmon is taken as the first energy at which ε₁ rises through zero with an ε₂ under 2, or under 5 if that zero is sharp. The strongest peak of energy loss can lie far higher. Over 8 eV ε₁ often grazes zero, so the plasmon can be many eV wide, and another zero could have counted. Its energy hasn't been tested against measurement."], "structure": {"cell": {"a": 3.987, "c": 3.916}, "sites": [["Nb", "2e", 0, 0.5, 0.5], ["Cu", "1a", 0, 0, 0], ["Ga", "1c", 0.5, 0.5, 0]], "relaxed_in": "r²SCAN", "starting_structure": "a calculated one from the Alexandria database"}, "values": {"unscreened_plasma_energy_of_free_electrons_eV": 5.48, "least_unscreened_plasma_energy_over_polarisations_eV": 3.82, "polarisation_of_plasmon_and_onset": "across c", "lowest_plasmon_eV": 17.93, "interband_onset_eV": null, "reflectance_percent": {"450 nm": 54, "550 nm": 50, "633 nm": 53, "650 nm": 53}, "permittivity_at_633_nm": {"ε1": 1.0, "ε2": 20}, "interband_ε2": {"0.5 eV": 63, "0.75 eV": 45, "1 eV": 27, "1.25 eV": 22, "1.5 eV": 20, "2 eV": 19, "3 eV": 17, "5 eV": 8.6}, "colour_CIELAB": {"L*": 77, "a*": 2, "b*": -3, "C*": 3}, "sunlight_absorbed_by_an_opaque_piece_percent": 40, "daylight_through_a_10_nm_film_percent": 23, "width_of_hyperbolic_range_eV": 0.0, "absorption_of_a_small_sphere_in_water_um2_per_um3": {"400 to 700 nm": 13, "700 to 1350 nm": 5.7}, "mean_interband_ε2_from_800_to_2500_nm": 33}, "ground_state": {"method": "r²SCAN", "program": "dft", "energy_above_hull_meV_per_atom": 106, "magnetic_order": "none"}, "notes_on_the_results": {"notes": ["The free electrons' plasma energy is 5.48 eV (6.1 across c and 3.8 along c). The plasmon is given for light polarised across c, where the crystal conducts best. That polarisation's ε₁ first rises through zero at 1.82 eV, but with an ε₂ of 19 that is too damped to count as a plasmon. The lowest zero that is sharp, or has little loss, is the plasmon at 17.93 eV.", "Up to 8 eV, the mean ε₂ of the transitions between bands has a local peak of 11 at 5.6 eV. For light polarised across c, the ε₂ of the transitions between bands is already over 1 at 0.3 eV, the lowest energy that is looked at, so no onset is given. A clear window, in which it stays under 1 just above the plasmon, is looked for only where the plasmon lies under 5 eV.", "Between 0.5 and 5 eV, a small sphere of it in water absorbs with its most prominent peak at 4.96 eV, where its cross-section for each volume is 55 μm² per μm³ and ε is −0.35 + 7.6i for the polarisation that absorbs most. The sphere's plasmon needs ε₁ near −3.5 and a small ε₂.", "From 3.18 eV to 4.47 eV, ε₁ is negative for one polarisation and positive for another, and that is the widest of several such stretches. But to count as hyperbolic it has to be larger in size than ε₂ in both, and no such range is 0.05 eV wide. Within that stretch it comes nearest at 4.12 eV, where ε is −1.1 + 11i across c and 0.99 + 9.7i along c."]}, "run_times": {"this_property": ["r²SCAN single point with independent-particle optics (4 atoms, 896 k-points, 448-point k-mesh for the optics, 60 bands, k·p interpolation between the k-points): 52 s on 4 vCPUs (Intel Xeon)."]}}